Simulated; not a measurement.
{"formula": "Cs3Eu2I2Br5", "space_group": "I4/mmm", "property": "relaxed structure and formation energy", "method": {"name": "r²SCAN+rVV10", "program": "dft"}, "notes": ["A learned potential took the relaxation's first steps, and DFT finished it. No distortion of lower symmetry was looked for, except any that an order of spins or orbitals brings, so the crystal may be unstable against one.", "The values with spin–orbit coupling rest on a further run, with no atom moved and the spins started along c. All the others leave it out.", "The hull is built from a list of measured and predicted phases of these elements, in the same method. Most of those were relaxed by a learned potential and then loosely by DFT, which in a few left the potential's cell as it was.", "A label such as Cs1 counts that element's sites, in the structure's order.", "Our list of phases has no other structure of this formula, so none was compared.", "r²SCAN can make the volume of a compound of divalent Eu 5% too small.", "With spin–orbit coupling a gap in r²SCAN+rVV10 is usually too narrow, so it needn't be nearer the real one than the gap without.", "r²SCAN+rVV10 can choose the wrong magnetic order, or give one to a crystal that really has none."], "caution": "Some of these results are doubtful; see the notes after them.", "structure": {"cell": {"a": 5.844, "c": 30.574}, "sites": [["Cs", "2a", 0, 0, 0], ["Cs", "4e", 0, 0, 0.1756], ["Eu", "4e", 0, 0, 0.4032], ["I", "4e", 0, 0, 0.2994], ["Br", "2b", 0, 0, 0.5], ["Br", "8g", 0, 0.5, 0.0916]], "relaxed_in": "r²SCAN+rVV10", "before_relaxation": {"source": "a guess, made by putting other elements into another crystal's structure, and relaxing or resizing it with learned potentials", "space_group": "I4/mmm", "cell": {"a": 5.889, "c": 31.117}, "sites": [["Cs", "2a", 0, 0, 0], ["Cs", "4e", 0, 0, 0.1776], ["Eu", "4e", 0, 0, 0.4041], ["I", "4e", 0, 0, 0.3016], ["Br", "2b", 0, 0, 0.5], ["Br", "8g", 0, 0.5, 0.0929]]}}, "values": {"formation_energy_eV_per_atom": -2.098, "energy_above_hull_meV_per_atom": 30, "cohesive_energy_eV_per_atom": 3.55, "band_gap_eV": 1.18, "gap_is_direct": true, "least_direct_gap_eV": 1.18, "density_g_per_cm3": 4.31, "volume_Å3_per_atom": 43.51, "magnetic_order": "ferromagnetic", "kind_of_order_is_decided_in_this_method": false, "net_moment_μB_per_formula_unit": 14.0, "formation_energy_with_spin_orbit_eV_per_atom": -2.089, "band_gap_with_spin_orbit_eV": 0.87, "dimensions_of_bonding": 3, "is_polar": false, "nearest_neighbours_Å": {"Eu–Br": 2.93, "Eu–I": 3.17, "Cs–I": 3.78, "Cs–Br": 3.89}, "neighbours": {"Cs1": "12 Br (8 at 4.05 and 4 at 4.13 Å) [CsBr₁₂ cuboctahedron]", "Cs2": "5 I (1 at 3.78 and 4 at 4.20 Å) and 4 Br at 3.89 Å", "Eu": "5 Br (4 at 2.93 and 1 at 2.96 Å) and 1 I at 3.17 Å [EuBr₅I octahedron, angles 87 to 93°]", "I": "1 Eu at 3.17 Å and 5 Cs (1 at 3.78 and 4 at 4.20 Å)", "Br1": "2 Eu at 2.96 Å (180° apart) and 4 Cs at 4.13 Å", "Br2": "2 Eu at 2.93 Å (174° apart) and 4 Cs (2 at 3.89 and 2 at 4.05 Å)"}, "lowest_mixture_of_other_formulas": [{"formula": "CsEu2Br5", "space_group": "P2_1/c", "share_of_atoms": 0.667, "formation_energy_eV_per_atom": -2.291, "structure_is_by_analogy": true}, {"formula": "CsI", "space_group": "Pm-3m", "share_of_atoms": 0.333, "formation_energy_eV_per_atom": -1.802, "structure_is_from": "the Materials Project"}], "energy_above_that_mixture_meV_per_atom": 30}, "notes_on_the_results": {"notes": ["Through its 1 I and 5 Br, Eu shares corners with 5 Eu (Eu–Br–Eu 174 to 180°). That count leaves out Cs.", "The formation energy is relative to bcc Cs, distorted bcc Eu (antiferromagnetic in r²SCAN+rVV10), solid I₂ and solid Br₂.", "The relaxed crystal is itself among the listed phases, one built by analogy with a form of Cs₃Ca₂I₂Br₅.", "The magnetic order is undecided, since the lowest states are too close to rank with confidence.", "The band gap is direct, at Γ. Both edges of the gap belong to the majority spin. r²SCAN puts europium's filled 4f states too high, so the real gap may be much wider than r²SCAN's."], "on_the_method": {"known_error": "On compounds with a large volume per atom in our tests, it missed measured formation enthalpies by 0.06 eV per atom and volumes by 1.7% on average. Its competing phases and elements may have used any of our builds. Put on one zero, their energies agreed within 0.13 meV per atom in nine of ten, but about one magnetic run in fifty ended in another state."}}, "run_times": {"relaxation_and_ground_state": ["The learned potential PET-OMat, first guess at the structure, which DFT may not use (12 atoms): 7 s on 4 vCPUs (Intel Xeon).", "r²SCAN+rVV10 single point, 5 runs (12 atoms, spin-polarised): from 17 s (25 k-points) to 35 s (4×4×4 k-mesh, light settings) on 4 vCPUs, summing to 2.2 min.", "r²SCAN+rVV10 single point, 7 runs (spin-polarised, light settings): from 12 s (24 atoms, 16 k-points) to 63 s (48 atoms, 16 k-points) on 16 vCPUs, summing to 3.5 min.", "r²SCAN+rVV10 relaxation, 4 runs (spin-polarised): from 19 s (12 atoms, 100 k-points, 2 steps) to 2.8 min (48 atoms, 24 k-points, 2 steps) on 16 vCPUs (Intel Xeon), summing to 4.0 min.", "r²SCAN+rVV10 single point with band energies, 2 runs (12 atoms, 100 k-points, spin-polarised): 18 s (bands at 3 k-points) and 37 s (bands at 26 k-points) on 16 vCPUs (Intel Xeon).", "r²SCAN+rVV10 single point with band energies (12 atoms, 25 k-points, bands at 7 k-points, spin-polarised): 40 s on 4 vCPUs (Intel Xeon).", "r²SCAN+rVV10+SOC single point with band energies, 2 runs (12 atoms, 25 k-points): 33 s (bands at 7 k-points) and 40 s (with a search for the band edges over many further k-points) on 16 vCPUs (Intel Xeon).", "Together these used 2.8 vCPU-hours."]}}